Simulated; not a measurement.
{"formula": "TiRh4Zn2Al", "space_group": "P4/mmm", "property": "phonon-limited electrical resistivity", "method": {"name": "Harmonic phonons and their coupling to the electrons by linear response in r²SCAN, without spin–orbit coupling, and then the Boltzmann equation, whose result our own script scales to the converged plasma energy", "program": "dft", "known_error": "In our tests it gave 0.35 to 1.6 times the measured resistivities of 37 compounds, and typically 0.85 times."}, "notes": ["The mesh of phonons stands for a supercell 12 Å wide. The electrons' smearing of 0.4 eV, with which the phonons were calculated, can hide a weak charge-density wave. For the sums over the Fermi surface, the phonons and their coupling were interpolated onto a much denser mesh.", "The resistivity that is given without an axis is the inverse of the conductivity's mean over directions, the mean free path is a mean too, and the plasma energy a root mean square.", "In our tests on 20 superconductors, λ in r²SCAN was typically 1.5 times the value inferred from experiment."], "values": {"resistivity_300K_microohm_cm": 6.6, "resistivity_by_axis_300K_microohm_cm": {"a": 7.1, "c": 5.7}, "resistivity_rise_300K_percent_per_K": 0.37, "resistivity_77K_microohm_cm": 0.87, "resistivity_of_8nm_wire_along_best_of_three_axes_300K_microohm_cm": 14, "current_weighted_mean_free_path_300K_nm": 34, "drude_lifetime_300K_fs": 46, "electronic_thermal_conductivity_by_wiedemann_franz_300K_W_per_m_K": 110, "plasma_energy_eV": 4.0, "plasma_energy_by_axis_eV": {"a": 3.9, "c": 4.3}, "root_mean_square_fermi_speed_1e6_m_per_s": 0.63, "states_of_both_spins_at_fermi_level_per_eV_per_atom": 0.21, "electron_phonon_coupling_lambda": 0.1, "transport_electron_phonon_coupling": 0.1, "phonon_energy_below_which_half_of_the_transport_coupling_lies_meV": 20, "phonon_energy_below_which_half_of_the_resistivity_at_77K_lies_meV": 17}, "structure": {"cell": {"a": 4.233, "c": 6.029}, "sites": [["Ti", "1a", 0, 0, 0], ["Rh", "4i", 0, 0.5, 0.2541], ["Zn", "1b", 0, 0, 0.5], ["Zn", "1c", 0.5, 0.5, 0], ["Al", "1d", 0.5, 0.5, 0.5]], "relaxed_in": "r²SCAN", "starting_structure": "a calculated one from the Open Quantum Materials Database"}, "ground_state": {"method": "r²SCAN", "program": "dft", "energy_above_hull_meV_per_atom": 0, "magnetic_order": "none"}, "notes_on_the_results": {"notes": ["In μΩ cm, the resistivity is 1207 times the transport coupling, λ_tr, over the square of the plasma energy in eV, times 0.94 for how fully 300 K excites the phonons, and times 0.98 for the rest: the current favours the states that scatter least, and the bands change within kT of the Fermi level. The rise with temperature and the value at 77 K are by Ziman's formula, which at 77 K lay 10 to 80% above the full Boltzmann equation in our tests.", "The wire is a square one along c, the best of three directions at right angles, whose walls scatter every electron diffusely. Wires in other directions may differ: in our two tests on cubic metals, they gave up to 7% more in NiAl, and about twice as much in ReO₃.", "The mean free path isn't scaled to the converged plasma energy, and its convergence with the mesh for the Fermi surface wasn't checked. With an eighth of the points on the mesh for the Fermi surface, the resistivity comes out 1% higher, and changes by up to 2% along single directions, and the wire's differs by 1%. The full mesh's density of states is within 3% of the converged one. The phonons' own mesh wasn't refined. At q = (0.5, 0, 0), q = (0.5, 0, 0.5), q = (0.5, 0.5, 0) and q = (0.5, 0.5, 0.5) in the reciprocal axes of the cell that is given, where a distortion would double the primitive cell, the phonons are merely interpolated, so an instability there could be missed."]}, "run_times": {"this_property": ["r²SCAN single point, 2 runs (8 atoms): 4 s (96 k-points) and 16 s (810 k-points) on 4 vCPUs (Intel Xeon).", "r²SCAN relaxation (8 atoms, 384 k-points, 2 steps): 11 s on 4 vCPUs (Intel Xeon).", "r²SCAN DFPT electron–phonon coupling with its ground state, Boltzmann resistivity and Eliashberg equations (8 atoms, 486 k-points, 18-point q-mesh, 9,216-point fine k- and q-mesh): 9.9 min on 60 vCPUs (Intel Xeon).", "Together these used 10 vCPU-hours."]}}